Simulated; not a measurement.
{"formula": "Ca2CoIr", "space_group": "R3m", "property": "magnetic ground state among collinear orders", "method": {"name": "r²SCAN+rVV10", "program": "dft", "known_error": "On metals of V to Ni other than oxides and halides in our tests, it told rightly whether a magnet has a net moment or is an antiferromagnet in 82 of 96, made strong magnets' net moments 14% too large on average, and gave moments to 13 of 22 that have no magnetic order. Its competing phases and elements may have used any of our builds. Put on one zero, their energies agreed within 0.13 meV per atom in nine of ten, but about one magnetic run in fifty ended in another state."}, "notes": ["The moments are spins alone, and a site's is that within a sphere whose radius is about 0.4 of its atom's shortest bond.", "A label such as Ca1 counts that element's sites, in the structure's order.", "The values with spin–orbit coupling rest on a further run, with no atom moved and the spins started along c. All the others leave it out.", "r²SCAN puts the magnetic metals Cr, Fe and Co too low in energy beside many of their compounds, so one that has been made can seem unstable, most of all where that element is among its competing phases.", "Plain r²SCAN's moments in the antiferromagnetic metals that we tested were about right where the measured ones are large, but 1 to 2 μB too high where those are about 2 μB or less. Plain r²SCAN also gives moments, small or large, to many metals that have no magnetic order."], "caution": "Some of these results are doubtful; see the notes after them.", "values": {"magnetic_order": "antiferromagnetic", "kind_of_order_is_decided_in_this_method": true, "net_moment_μB_per_formula_unit": 0.0, "site_moments_μB": {"Ca1": [0.04, -0.04, 0.0], "Ca2": 0.0, "Co": [1.56, -1.56], "Ir": [0.4, -0.4]}, "with_spin_orbit": {"sizes_of_spin_moments_μB": {"Co": 1.56, "Ir": 0.4}}, "without_it_on_the_same_k_points": {"sizes_of_spin_moments_μB": {"Co": 1.56, "Ir": 0.4}}, "list_of_orders": [{"order": "parallel spins", "energy_meV_per_magnetic_atom": 0}, {"order": "the ground state's order (spins opposed in none of the Co–Co pairs at 4.08 Å, none at 7.06 Å and half at 7.67 Å)", "energy_meV_per_magnetic_atom": 4.1}, {"order": "spins opposed in none of the Co–Co pairs at 4.08 Å, none at 7.06 Å and all at 7.67 Å", "energy_meV_per_magnetic_atom": 30}, {"order": "spins opposed in 2/3 of the Co–Co pairs at 4.08 Å, 1/3 at 7.06 Å and 1/3 at 7.67 Å", "energy_meV_per_magnetic_atom": 81}]}, "structure": {"cell": {"a": 4.059, "c": 22.262}, "sites": [["Ca", "3a", 0, 0, 0], ["Ca", "3a", 0, 0, 0.1726], ["Co", "3a", 0, 0, 0.4192], ["Ir", "3a", 0, 0, 0.7534]], "relaxed_in": "r²SCAN+rVV10", "starting_structure": "a calculated one from the Alexandria database"}, "ground_state": {"method": "r²SCAN+rVV10", "program": "dft", "energy_above_hull_meV_per_atom": 79}, "notes_on_the_results": {"notes": ["By their coarse meshes of k-points, the list's energies can be several meV off.", "Spins are parallel out to 7.03 Å, and opposed in half of the Co–Co pairs at 7.78 Å and in none at 8.12 Å. The spins form (001) layers 7.4 Å apart, two up and two down.", "This is the lowest state found from eight collinear starts. The list's distances and energies, per Co, are from rougher runs with fewer k-points, on the structure relaxed from parallel spins. With the two compared states relaxed and with the full k-points, this state lies 9.1 meV per Co below parallel spins. The list leaves out further states, from +88 up.", "In its magnetic order, a distortion shifts atoms by up to 0.06 Å, which is averaged out in the structure that is given."]}}